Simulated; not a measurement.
{"property": "energy of a planar fault", "host": "BeO", "host_structure": "wurtzite", "fault": "I1 stacking fault on (0 0 0 1)", "condition": "+3% of normal strain", "series": ["The I1 stacking fault on (0 0 0 1) in wurtzite BeO, by normal strain"], "definition": "The energy is the excess over the perfect crystal, for each unit of the fault's area. The strain lies along the normal, with the plane's lattice held. Every functional's energy is at r²SCAN's constant normal stress, and counts the work done against that, which is most of the strain's effect, so their agreement on it says little.", "method": "r²SCAN, with plane waves and PAW, in a periodic cell of 42 atoms with no vacuum, and one fault in its 47 Å. The stacking defines the structure, so none was searched for. The atoms and the cell relaxed along the normal, keeping the threefold symmetry. The plane waves faded out smoothly about a cutoff of 540 eV, with Gaussian smearing of 0.01 eV, and energies are taken to zero width. It was relaxed on 10×10×1 (generalised) k-points, and its energy is on 17×17×1 (generalised). The DFT code's search for lower electronic states ran on each final structure, and included magnetic ones. HSE06, PBEsol and LDA repeated it as single points on r²SCAN's structures, at 510, 510 and 510 eV. The structures were scaled by 1.000 for PBEsol and 0.990 for LDA, which brings the pure host to that functional's own volume. HSE06 took the coarser mesh, and its energies add r²SCAN's change from that to the finer one. TASK gave band edges alone. There is no spin–orbit coupling, and no vibration or temperature. Neighbours are listed out to 2.00 Å, or to 1.22 times the nearest one's distance if that is more.", "known_errors": "Against measured intrinsic, I2 and single Shockley faults in 20 semiconductors, the median error was 10% (6 mJ/m²) in r²SCAN, 11% in HSE06, 18% in PBEsol and 29% in LDA. r²SCAN missed by a factor of 1.7 to 4.6 in ZnO, where it was low, and in GaN, InN, BeO, ZnS and ZnSe, where it was high. Other stackings' energies weren't checked. Cells half as long again moved 14 faults' energies by 1.2 mJ/m² (0.5%) on average, and at most by 9 (2.5%). The effect of strain or of carriers hasn't been checked against measurements.", "fault_energy_mJ_per_m2": {"r2SCAN": 30.6, "HSE06": 35.7, "PBEsol": 27.8, "LDA": 26.4}, "agreement": "The methods agree on the sign. They span 9.3, or 31% of their mean size.", "band_edges": {"about": "These are one-electron levels of the repeated cell, with no exciton. Each shift is from the perfect crystal's edge, aligned by the atoms' potentials midway between faults, and a narrowing over the gap means that the bands overlap. r²SCAN looked for the edges at the crystal's valleys and along lines of the plane's zone, and the other functionals took its best k-points, which are in the cell's first two reciprocal vectors. A share is a level's within 5 Å of a fault's middle, where 19% of the atoms lie. A level that the fault binds weakly or repels depends on the faults' spacing, and on the field that their steps of potential leave between them. A shift away from the gap comes from the repetition, and a lone fault has none. Against 12 measured falls of an exciton's energy at stacking faults, HSE06's narrowing had a median error of 23% (0.03 eV). It was within 15% for six of seven faults in 4H-SiC and 78% too large for the (4,1) fault, and 31 to 52% too small in GaN, ZnO and GaAs. Other boundaries' levels weren't checked. Cells half as long again moved five narrowings by 0.02 eV (14%) on average, and more than doubled 3C-SiC's, which is polar.", "HSE06": {"perfect_gap_eV": 9.169, "narrowing_eV": 0.024, "last_filled_level": {"shift_eV": 0.016, "share_near_a_fault": 0.21, "k_in_the_plane": [0.0, 0.0]}, "first_empty_level": {"shift_eV": -0.008, "share_near_a_fault": 0.22, "k_in_the_plane": [0.0, 0.0]}}, "r2SCAN": {"perfect_gap_eV": 8.162, "narrowing_eV": 0.024, "last_filled_level": {"shift_eV": 0.016, "share_near_a_fault": 0.22, "k_in_the_plane": [0.0, 0.0]}, "first_empty_level": {"shift_eV": -0.008, "share_near_a_fault": 0.22, "k_in_the_plane": [0.0, 0.0]}}, "TASK": {"perfect_gap_eV": 9.532, "narrowing_eV": 0.031, "last_filled_level": {"shift_eV": 0.02, "share_near_a_fault": 0.23, "k_in_the_plane": [0.0, 0.0]}, "first_empty_level": {"shift_eV": -0.011, "share_near_a_fault": 0.23, "k_in_the_plane": [0.0, 0.0]}}, "agreement_on_the_narrowing": "The methods agree on the sign. They span 0.007, or 27% of their mean size."}, "rise_in_an_electron's_potential_energy_across_the_fault_towards_the_cation_face_eV": {"r2SCAN": -0.095, "HSE06": -0.095, "PBEsol": -0.095, "LDA": -0.096}, "at_the_fault_r2SCAN": {"energy_for_each_cell_of_the_plane_meV": 12.0, "area_of_that_cell_ang2": 6.27, "on_the_coarser_mesh_mJ_per_m2": 30.6, "expansion_along_the_normal_ang": 0.006, "layers_by_cubic_or_hexagonal_stacking": "hhhhhhhhhhchhhhhhhhhh", "nearest_inequivalent_atoms": [{"element": "Be", "height_ang": -5.35, "stacking": "hexagonal", "neighbours_ang": "3 O at 1.651, 1 O at 1.693", "bader_charge_e": 1.76}, {"element": "O", "height_ang": -3.66, "stacking": "hexagonal", "neighbours_ang": "3 Be at 1.651, 1 Be at 1.693", "bader_charge_e": -1.76}, {"element": "Be", "height_ang": -3.1, "stacking": "hexagonal", "neighbours_ang": "3 O at 1.651, 1 O at 1.693", "bader_charge_e": 1.76}, {"element": "O", "height_ang": -1.41, "stacking": "hexagonal", "neighbours_ang": "3 Be at 1.650, 1 Be at 1.693", "bader_charge_e": -1.76}, {"element": "Be", "height_ang": -0.85, "stacking": "cubic", "neighbours_ang": "3 O at 1.650, 1 O at 1.697", "bader_charge_e": 1.76}, {"element": "O", "height_ang": 0.85, "stacking": "cubic", "neighbours_ang": "3 Be at 1.652, 1 Be at 1.697", "bader_charge_e": -1.76}, {"element": "Be", "height_ang": 1.41, "stacking": "hexagonal", "neighbours_ang": "3 O at 1.652, 1 O at 1.693", "bader_charge_e": 1.76}, {"element": "O", "height_ang": 3.1, "stacking": "hexagonal", "neighbours_ang": "3 Be at 1.651, 1 Be at 1.693", "bader_charge_e": -1.76}, {"element": "Be", "height_ang": 3.66, "stacking": "hexagonal", "neighbours_ang": "3 O at 1.651, 1 O at 1.694", "bader_charge_e": 1.76}, {"element": "O", "height_ang": 5.35, "stacking": "hexagonal", "neighbours_ang": "3 Be at 1.651, 1 Be at 1.694", "bader_charge_e": -1.76}]}, "perfect_crystal_r2SCAN": {"space_group": "P6_3mc (186)", "unstrained_cell_to_which_the_indices_refer": {"a_ang": 2.691, "b_ang": 2.691, "c_ang": 4.371, "alpha": 90.0, "beta": 90.0, "gamma": 120.0}, "bulk_modulus_at_fixed_shape_and_sites_GPa": 225, "unstrained_gap_eV": 8.56, "stress_xx_yy_zz_GPa_tension_positive": [2.2, 2.2, 14.0], "atoms": [{"element": "O", "neighbours_ang": "3 Be at 1.650, 1 Be at 1.694", "bader_charge_e": -1.76}, {"element": "Be", "neighbours_ang": "3 O at 1.650, 1 O at 1.694", "bader_charge_e": 1.76}]}, "structure_r2SCAN": {"space_group": "R3m (160)", "cell_ang": [[2.691, 0.0, 0.0], [1.345, 2.33, 0.0], [-1.345, 0.777, 47.275]], "atoms_ang": ["Be 0.000 0.000 -0.003", "O 1.345 2.330 1.691", "Be 2.691 1.554 2.248", "O 2.691 1.554 3.942", "Be 1.345 2.330 4.499", "O 1.345 2.330 6.193", "Be 2.691 1.554 6.750", "O 2.691 1.554 8.444", "Be 1.345 2.330 9.001", "O 1.345 2.330 10.695", "Be 2.691 1.554 11.252", "O 2.691 1.554 12.946", "Be 1.345 2.330 13.503", "O 1.345 2.330 15.197", "Be 2.691 1.554 15.754", "O 2.691 1.554 17.448", "Be 1.345 2.330 18.005", "O 1.345 2.330 19.699", "Be 2.691 1.554 20.256", "O 2.691 1.554 21.950", "Be 1.345 2.330 22.505", "O 1.345 2.330 24.202", "Be 1.345 0.777 24.763", "O 1.345 0.777 26.456", "Be 1.345 2.330 27.013", "O 1.345 2.330 28.707", "Be 1.345 0.777 29.264", "O 1.345 0.777 30.958", "Be 1.345 2.330 31.515", "O 1.345 2.330 33.209", "Be 1.345 0.777 33.766", "O 1.345 0.777 35.460", "Be 1.345 2.330 36.017", "O 1.345 2.330 37.711", "Be 1.345 0.777 38.268", "O 1.345 0.777 39.962", "Be 1.345 2.330 40.519", "O 1.345 2.330 42.213", "Be 1.345 0.777 42.770", "O 1.345 0.777 44.464", "Be 1.345 2.330 45.021", "O 1.345 2.330 46.715"]}, "run_times": ["r²SCAN relaxation of the perfect crystal, in the DFT code (4 atoms): 10 s on 8 vCPUs (AMD EPYC).", "r²SCAN relaxation of a fault, with single points of it and of the perfect crystal, in the DFT code (42 atoms): 226 s on 16 vCPUs (AMD EPYC 9755).", "HSE06 single points on r²SCAN's structures, in the DFT code (42 atoms): 507 s on 16 vCPUs (Intel Xeon 6975P-C).", "PBEsol search for the perfect crystal's volume, in the DFT code (4 atoms): 4 s on 8 vCPUs (AMD EPYC).", "PBEsol single points on r²SCAN's structures, in the DFT code (42 atoms): 34 s on 16 vCPUs (AMD EPYC).", "LDA search for the perfect crystal's volume, in the DFT code (4 atoms): 4 s on 8 vCPUs (AMD EPYC).", "LDA single points on r²SCAN's structures, in the DFT code (42 atoms): 40 s on 16 vCPUs (AMD EPYC).", "TASK single points on r²SCAN's structures, in the DFT code (42 atoms): 128 s on 16 vCPUs (Intel Xeon 6975P-C)."]}